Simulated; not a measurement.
{"formula": "CsNa2Te2", "space_group": "P2_1/m", "property": "optical response and colour of a metal", "method": {"name": "r²SCAN+rVV10", "program": "dft", "known_error": "In our tests on 21 metals, its reflectance near 633 nm missed the measured one by 4 percentage points in the median, but by 19 to 28 in copper, TiN and AuAl₂, and in an earlier test by 38 in VN."}, "notes": ["The spectrum is that of independent particles, without local fields or spin–orbit coupling. The free electrons' damping isn't calculated, but taken as 0.1 eV. The transitions between bands are smeared by 0.1 eV, and their lifetimes, which would smooth peaks and dips, are left out.", "A reflectance is a flat surface's at normal incidence, and the colour is that of its mirror reflection in daylight. They and ε are means over polarisations. The film is free-standing and has that mean ε, and the sunlight is AM1.5G. The sphere is far smaller than the wavelength, and a value for a range is a mean over photon energy.", "The lowest plasmon is taken as the first energy at which ε₁ rises through zero with an ε₂ under 2, or under 5 if that zero is sharp. The strongest peak of energy loss can lie far higher."], "caution": "Some of these results are doubtful; see the notes after them.", "values": {"unscreened_plasma_energy_of_free_electrons_eV": 2.08, "least_unscreened_plasma_energy_over_polarisations_eV": 0.02, "polarisation_of_plasmon_and_onset": "in the direction in which the crystal conducts best", "lowest_plasmon_eV": 1.44, "interband_onset_eV": 2.43, "width_of_clear_window_above_plasmon_eV": 0.99, "reflectance_percent": {"450 nm": 21, "550 nm": 16, "633 nm": 13, "650 nm": 13}, "permittivity_at_633_nm": {"ε1": 4.6, "ε2": 0.25}, "interband_ε2": {"0.5 eV": 0.06, "0.75 eV": 0.08, "1 eV": 0.08, "1.25 eV": 0.09, "1.5 eV": 0.09, "2 eV": 0.2, "3 eV": 2.2, "5 eV": 6.5}, "colour_CIELAB": {"L*": 47, "a*": -2, "b*": -9, "C*": 9}, "sunlight_absorbed_by_an_opaque_piece_percent": 77, "daylight_through_a_10_nm_film_percent": 90, "width_of_hyperbolic_range_eV": 1.09, "absorption_of_a_small_sphere_in_water_um2_per_um3": {"400 to 700 nm": 2.6, "700 to 1350 nm": 8.5}, "mean_interband_ε2_from_800_to_2500_nm": 0.08}, "structure": {"cell": {"a": 5.304, "b": 5.623, "c": 12.427, "beta": 94.45}, "sites": [["Cs", "2e", 0.2152, 0.25, 0.2713], ["Na", "2e", 0.3554, 0.25, 0.872], ["Na", "2e", 0.7497, 0.25, 0.4985], ["Te", "2e", 0.2728, 0.25, 0.6273], ["Te", "2e", 0.8926, 0.25, 0.9971]], "relaxed_in": "r²SCAN+rVV10", "starting_structure": "a calculated one from the Alexandria database"}, "ground_state": {"method": "r²SCAN+rVV10", "program": "dft", "energy_above_hull_meV_per_atom": 51, "magnetic_order": "none"}, "notes_on_the_results": {"notes": ["The free electrons' plasma energy is 2.08 eV (3.6 along b, 0.5 along a and 0.0 perpendicular to the ab plane). The plasmon is given for light polarised in the direction in which the crystal conducts best. With the transitions between bands, the lowest plasmon lies at 1.44 eV, where that polarisation's ε₁ rises through zero and ε₂, with the free electrons' part, is 0.43.", "Up to 8 eV, the mean ε₂ of the transitions between bands has local peaks of 4.0 at 3.3 eV and 8.9 at 4.6 eV. For light polarised in the direction in which the crystal conducts best, the ε₂ of the transitions between bands first reaches 1 at 2.43 eV. It stays under 1 from the plasmon up to 2.43 eV, which is a clear window of 0.99 eV.", "At 633 nm, depending on the polarisation, the reflectance runs from 10 to 15%, a contrast of 5 points.", "Between 0.5 and 5 eV, a small sphere of it in water absorbs with its most prominent peak at 1.16 eV, where its cross-section for each volume is 51 μm² per μm³ and ε is −3.6 + 0.82i for the polarisation that absorbs most. The sphere's plasmon needs ε₁ near −3.5 and a small ε₂.", "From 0.3 eV, the lowest energy that is looked at, to 1.39 eV the crystal is hyperbolic: ε₁ is negative for one polarisation and positive for another, and in both larger in size than ε₂. The loss matters least at 0.85 eV, where ε is −12 + 2.0i along b and 4.6 + 0.02i at 19° from c. Its upper end is set by the negative ε₁, and just beyond it ε is −0.39 + 0.47i along b.", "Its free electrons move almost only along one direction. Such a metal often opens a gap by a Peierls distortion, which needs a larger cell or less symmetry than the relaxation allows."]}, "run_times": {"this_property": ["r²SCAN+rVV10 single point with independent-particle optics (10 atoms, 168 k-points, 158 bands, k·p interpolation between the k-points): 89 s on 16 vCPUs (Intel Xeon)."]}}